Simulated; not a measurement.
{"formula": "In0.927La0.073P", "space_group": "F-43m", "property": "random alloy", "of": {"alloy": "In1-xLaxP", "x": 0.073}, "method": {"name": "r²SCAN+rVV10 on a special quasirandom cell of 110 atoms, at 0 K and without the entropy of mixing; the gap is HSE06's without spin–orbit coupling, self-consistent on one k-point, plus what a dense mesh adds in the end members, and with degenerate band edges averaged", "program": "The DFT code, and icet 4.0 for the arrangement", "known_error": "In our tests on 14 alloys of tetrahedral semiconductors, the gap (with spin–orbit coupling, where that was calculated) was on average 0.2 eV narrower than the measured one (mostly at low temperature)."}, "notes": ["The gap with spin–orbit coupling is HSE06's, less the 0.02 eV that the coupling takes from the end members' gaps in r²SCAN+rVV10, in proportion.", "In our tests two codes' mixing energies differed by up to 1.3 meV per atom, which here would be 0.04 eV in the interaction parameter.", "The cell holds only 4 La atoms, so it is a rough stand-in for a random alloy, above all for the bowing.", "The distances are means over each shared site's 4 nearest atoms."], "caution": "Some of these results are doubtful; see the notes after them.", "structure": {"cell": {"a": 5.921}, "sites": [[{"In": 0.927, "La": 0.073}, "4a", 0, 0, 0], ["P", "4c", 0.25, 0.25, 0.25]], "relaxed_in": "r²SCAN+rVV10", "starting_structure": "one between the relaxed InP and LaP, both begun in the structure of InP, which is a measured one from the Crystallography Open Database"}, "values": {"band_gap_eV": 1.45, "band_gap_with_spin_orbit_eV": 1.43, "gap_type": "direct", "valence_top_at": "Γ", "conduction_bottom_at": "Γ", "bowing_at_this_x_eV": 2.45, "end_members_gaps_in_this_structure_eV": {"InP": 1.42, "LaP": 2.1}, "mixing_energy_meV_per_atom": 26.1, "interaction_parameter_eV_per_shared_site": 0.773, "formation_energy_eV_per_atom": -0.394, "density_g_per_cm3": 4.72, "volume_Å3_per_atom": 25.94, "volume_above_vegards_law_percent": -0.9, "mean_nearest_neighbour_distances_Å": {"In–P": 2.56, "La–P": 2.85}}, "ground_state": {"method": "r²SCAN+rVV10", "program": "dft", "energy_above_hull_meV_per_atom": 65}, "notes_on_the_results": {"notes": ["The bowing is of the gap at Γ, which is 1.42 eV in InP and 4.12 in LaP.", "By a learned potential, LaP would distort in this structure and gain 4 meV per atom. Its energy and volume leave that out, while the alloy's cell was free to distort, so the mixing energy may be too low, and the departure from Vegard's law may be the distortion's.", "Among measured and predicted phases the hull is of InP (F-43m) and LaP (Fm-3m), and lies 39 meV per atom below the end members in this structure, from which the mixing energy is taken.", "The structure is the supercell's average, in InP's symmetry, and the atoms lie up to 0.88 Å from its sites. A learned potential took the relaxation's first steps, and DFT finished it.", "The formation energy is relative to fcc In, double hcp La and black P (measured enthalpies usually start from red P or else from white P, which lies higher)."]}, "run_times": {"this_property": ["r²SCAN+rVV10 single point, 2 runs (2 atoms): 4 s (9×9×9 k-mesh) and 11 s (6×6×6 k-mesh, spin-polarised) on 4 vCPUs (Intel Xeon).", "r²SCAN+rVV10 relaxation (2 atoms, 6×6×6 k-mesh, 4 steps): 11 s on 4 vCPUs (Intel Xeon).", "r²SCAN+rVV10 single point with band energies, 2 runs (2 atoms, 6×6×6 k-mesh): 3 s (bands at 45 k-points) and 11 s (bands at 8 k-points) on 4 vCPUs (Intel Xeon).", "The learned potential PET-MAD, first guess at the structure, which DFT may not use (2 atoms): 22 s on 4 vCPUs (AMD EPYC).", "r²SCAN+rVV10 single point, 4 runs (2 atoms): from 5 s (5×5×5 k-mesh, spin-polarised) to 10 s (440 k-points) on 4 vCPUs (AMD EPYC), summing to 29 s.", "r²SCAN+rVV10 relaxation, 4 runs (2 atoms): from 6 s (5×5×5 k-mesh, 4 steps) to 8 s (8×8×8 k-mesh, 3 steps) on 4 vCPUs (AMD EPYC), summing to 29 s.", "r²SCAN+rVV10 relaxation (110 atoms, 2×2×2 k-mesh, 8 steps): 3.6 min on 16 vCPUs (AMD EPYC).", "r²SCAN+rVV10 single point with band energies, 4 runs (2 atoms): from 4 s (5×5×5 k-mesh, bands at 24 k-points) to 6 s (55 k-points, bands at 4 k-points) on 4 vCPUs (AMD EPYC), summing to 20 s.", "r²SCAN+rVV10 single point with band energies (110 atoms, 1 k-point, bands at 5 k-points): 62 s on 16 vCPUs (AMD EPYC).", "The learned potential PET-MAD, relaxations of the shaken end members, with the choice of their supercell (110 atoms): 4.7 min on 4 vCPUs (AMD EPYC).", "HSE06 single point with band energies, 4 runs (2 atoms, bands at 4 k-points): from 8 s (5×5×5 k-mesh) to 9 s (7×7×7 k-mesh) on 16 vCPUs, summing to 33 s.", "icet and the learned potential PET-MAD, search for a special quasirandom structure, and its relaxation to start DFT from (110 atoms): 68 s on 4 vCPUs (AMD EPYC).", "r²SCAN+rVV10+SOC single point with band energies, 2 runs (2 atoms, 55 k-points, bands at 4 k-points): 8 to 11 s each on 4 vCPUs (AMD EPYC).", "HSE06 single point with unfolded bands (110 atoms, 1 k-point, bands at 2 k-points): 18 min on 32 vCPUs (AMD EPYC).", "Together these used 12 vCPU-hours.", "Its runs, timed or not, include those on its pure end members."]}}